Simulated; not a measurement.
{"formula": "Rb2AgAs3Se6", "space_group": "P2_1/c", "property": "point defect", "of": {"defect": "Ag on As's site", "site": ["As", "4e", 0.2811, 0.0905, 0.6541]}, "method": {"name": "r²SCAN+rVV10 supercell at one k-point, searched from several starting structures in PBEsol, corrected for its size, and set against HSE06's band edges", "program": "VASP 6.6.1, with our DFT code for the band edges and the permittivity, and pydefect 0.10.1 for the correction"}, "notes": ["Charges from +2 to −4 were calculated, in a supercell of 96 atoms whose images lie 14.9 Å apart. There, at one mean-value k-point, away from Γ, VASP relaxed 26 defect structures with PBEsol, and then, with r²SCAN+rVV10, the best at each charge that the defect held. A relaxation stops, often at its first step in the second functional, once it is predicted to gain under 4 meV more in the first or 8 meV in the second, and that gain is counted. One that runs out of steps may have up to 50 meV left. The size correction (after Kumagai and Oba) uses a static permittivity of 8.1 to 10.9 by axis. Of three sites it is on the one that is lowest at a charge of −2, by 0.19 and 0.47 eV in PBEsol. Its other charges were started only there, and on another site its levels may differ.", "The remaining notes are on the crystal's structure and ground state.", "r²SCAN+rVV10 puts Cu's and Ag's filled d levels too high, so such a compound's gap is typically 0.6 to 1.1 eV too narrow, and can close."], "caution": "Some of these results are doubtful; see the notes after them.", "structure": {"cell": {"a": 12.712, "b": 7.702, "c": 18.233, "beta": 128.44}, "sites": [["Rb", "4e", 0.0799, 0.1105, 0.2328], ["Rb", "4e", 0.2763, 0.6299, 0.6104], ["Ag", "4e", 0.0285, 0.0057, 0.425], ["As", "4e", 0.2811, 0.0905, 0.6541], ["As", "4e", 0.3399, 0.5442, 0.3684], ["As", "4e", 0.3898, 0.1613, 0.5065], ["Se", "4e", 0.0858, 0.2358, 0.0505], ["Se", "4e", 0.1578, 0.6783, 0.231], ["Se", "4e", 0.2241, 0.1051, 0.9182], ["Se", "4e", 0.2531, 0.5832, 0.9567], ["Se", "4e", 0.3855, 0.2113, 0.8086], ["Se", "4e", 0.4567, 0.2354, 0.6606]], "relaxed_in": "r²SCAN+rVV10", "starting_structure": "a measured one from the Crystallography Open Database"}, "values": {"host_band_gap_eV": 2.14, "stable_charges": [1, 0, -1, -2], "transition_levels": [{"charges": "+1/0", "above_valence_band_eV": 0.09, "below_conduction_band_eV": 2.05}, {"charges": "0/-1", "above_valence_band_eV": 0.62, "below_conduction_band_eV": 1.52}, {"charges": "-1/-2", "above_valence_band_eV": 1.14, "below_conduction_band_eV": 1.0}], "formation_energy_with_fermi_level_at_valence_band_top_eV": {"+2": 1.66, "+1": 1.1, "0": 1.2, "-1": 1.81, "-2": 2.96, "-4": 7.36}, "formation_energy_with_fermi_level_in_mid_gap_eV": 0.74, "growth_for_these_energies": {"favours_the_defect": "most", "chemical_potentials_from_elements_at_0_K_eV": {"Ag": -0.17, "As": -0.4}, "in_equilibrium_with": ["solid AgSe₂ (structure by analogy)", "solid RbAg₃Se₂ from the Materials Project", "solid Rb₃AsSe₄ from the Materials Project"]}, "opposite_growth": {"chemical_potentials_from_elements_at_0_K_eV": {"Ag": -0.3, "As": -0.09}, "in_equilibrium_with": ["solid RbAs₂Se₃ (structure by analogy)"], "adds_to_formation_energy_eV": 0.43}, "unpaired_electrons": {"+1": 1, "0": 0, "-1": 1, "-2": 0}, "capture_of_a_carrier": {"charge_before": -2, "captures": "hole", "zero_phonon_line_eV": 1.14, "relaxation_energy_eV": 0.23, "mean_phonon_energy_meV": 15, "huang_rhys_factor": 16.0, "classical_barrier_to_nonradiative_capture_eV": 0.88, "emission_peak_if_radiative_eV": 0.91, "emission_width_at_300_K_eV": 0.26}}, "ground_state": {"method": "r²SCAN+rVV10", "program": "our DFT code", "energy_above_hull_meV_per_atom": 0, "magnetic_order": "none"}, "notes_on_the_results": {"notes": ["Aligned by the mean electrostatic potential, HSE06's valence-band top lies 0.30 eV below r²SCAN+rVV10's, and its conduction-band bottom 0.27 eV above r²SCAN+rVV10's, whose gap is 1.57 eV with the supercell's settings. Unless it is said below, a deep level stays put while those edges move, so its depth changes by that edge's shift.", "At a charge of −2, it has 3 Se at 2.58 to 2.67 Å and 2 Ag at 2.96 to 3.01 Å, where As had 3 Se at 2.38 to 2.43 Å, and lies 0.6 Å off the site. At a charge of −1, with one unpaired electron and 63% of the atoms' spin on three Se and one Ag, it has 3 Se at 2.50 to 2.57 Å and 1 Ag at 2.90 Å, where As had 3 Se at 2.38 to 2.43 Å, and lies 0.7 Å off the site. At a charge of 0, it has 3 Se at 2.50 to 2.70 Å and 1 Ag at 2.73 Å, where As had 3 Se at 2.38 to 2.43 Å (of which 1 Se is now 3.56 Å away), and lies 1.4 Å off the site, and one Se atom has moved 1.1 Å off its site, and two Se have formed a bond of 2.38 Å. At a charge of +1, with one unpaired electron and 54% of the atoms' spin on two Se and one Ag, it has 4 Se at 2.56 to 2.76 Å and 1 Ag at 2.93 Å, where As had 3 Se at 2.38 to 2.43 Å, and lies 1.1 Å off the site, and 2 Se atoms have moved 1.0 to 1.3 Å off their sites, and two Se have formed a bond of 2.44 Å.", "At a charge of −4 it or the atoms near it can rearrange, but the best such structure that was found misses being stable by 0.13 eV where it comes nearest: it has 3 Se at 2.60 to 2.71 Å and 2 Ag at 2.87 to 3.16 Å, where As had 3 Se at 2.38 to 2.43 Å and 1 Ag at 3.33 Å, and lies 0.8 Å off the site, and one Se atom has moved 1.1 Å off its site.", "At a charge of −2 the defect can capture a hole from the valence-band top, which frees 1.14 eV. The atoms then move, by 5.5 amu^½ Å in mass-weighted distance, and give 0.23 eV to phonons, so the emission peaks at 0.91 eV. Of that relaxation, 0.07 eV is the correction for the cell's size, mostly for the ions' polarisation beyond it. The motion and its forces are only those within the cell. By the forces that set off that motion, the phonons' mean energy is 15 meV, and so the Huang–Rhys factor is 16. That makes the band 0.14 eV wide at half its height in the cold, and 0.26 eV at 300 K. The two states' parabolas cross 0.88 eV up, which is the classical barrier to capture without light. Any error in HSE06's gap passes into these energies. Stiff modes rule the phonons' mean energy, so the Huang–Rhys factor is a lower bound. This isn't the light of a transition within Ag's own d or f shells, which wasn't calculated. In our tests in GaN, this method's emission peaks were 0.15 to 0.9 eV too low.", "Where Ag has a partly filled d or f shell, its levels are less sure, since r²SCAN misplaces such a shell. Not every starting structure settled in the search for a distortion that traps a hole at a charge of −4, so a lower state at a charge of −3 may have been missed.", "With the Fermi level less than 0.66 eV below the conduction-band bottom its energy is below zero, so it would form until it had pushed the Fermi level back.", "At a charge of +2, where it isn't stable, the last carriers may be the band's own, which only so small a cell holds near the defect. The size correction reaches 2.1 eV, so the energy at a charge of −4 is less sure. The level (+1/0) lies inside r²SCAN's own valence band, and would leave the gap if it moved with that edge to HSE06's. The level (+1/0) lies so near the valence-band top that the charge +1 may not be stable. Each charge's spin was chosen at a k-point that splits degenerate levels, and in PBEsol unless another came close there, so a higher one may be the true one. Only the nearest neighbours are listed, so longer bonds may be left out."], "on_the_method": {"known_error": "This sort of defect wasn't checked systematically, but donors' levels deeper than 0.1 eV were 0.4 eV from measured ones on average, and anion vacancies' 0.6 eV; formation energies were 0.5 eV off for Schottky and Frenkel pairs, nearly all in halides, and a like calculation of neutral oxygen vacancies was 0.8 eV off."}}, "run_times": {"this_property": ["Our DFT code, r²SCAN single point, 2 runs (48 atoms): 16 s (12 k-points) and 36 s (32 k-points) on 16 vCPUs (Intel Xeon).", "Our DFT code, r²SCAN single point with band energies, 4 runs (48 atoms): from 36 s (18 k-points, bands at 4 k-points) to 1.9 min (12 k-points, bands at 43 k-points) on 16 vCPUs, summing to 4.4 min.", "Our DFT code, HSE06 single point with band energies (48 atoms, 4 k-points, bands at 3 k-points): 3.0 h on 32 vCPUs (Intel Xeon).", "Our DFT code, r²SCAN DFPT Γ-point phonons, permittivity and Born charges with their ground state (48 atoms, 12 k-points, further k-points of its own for the field's response): 9.8 min on 16 vCPUs (Intel Xeon).", "pydefect, finite-size charge corrections, 31 runs: 2 to 4 s each on 4 vCPUs, summing to 76 s.", "Its runs, timed or not, include those on the perfect crystal, and any on an element, but not those behind its hull of competing phases."]}}